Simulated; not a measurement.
{"formula": "Sr2Ag3Sn4Ge", "space_group": "P-4m2", "property": "relaxed structure and formation energy", "method": {"name": "r²SCAN", "program": "dft", "known_error": "On alloys and other crystals with few anions or none in our tests, it missed measured formation enthalpies by 0.05 eV per atom and volumes by 1.5% on average. Its competing phases and elements may have used any of our builds. Put on one zero, their energies agreed within 0.13 meV per atom in nine of ten, but about one magnetic run in fifty ended in another state."}, "notes": ["A learned potential took the relaxation's first steps, and DFT finished it. No distortion of lower symmetry was looked for, except any that an order of spins or orbitals brings, so the crystal may be unstable against one.", "The values with spin–orbit coupling rest on a further run, with no atom moved. All the others leave it out.", "The hull is built from a list of measured and predicted phases of these elements, in the same method. Most of those were relaxed by a learned potential and then loosely by DFT, which in a few left the potential's cell as it was.", "In our tests the cohesive energies of 22 transition metals missed by 0.4 eV per atom on average, and a compound carries its elements' errors in proportion.", "The states at the Fermi level are averaged over about 0.1 eV.", "A label such as Ag1 counts that element's sites, in the structure's order.", "The formation energy is relative to fcc Sr (ferromagnetic in r²SCAN, unlike the real metal; the moments lower that metal by about 8 meV per Sr atom), fcc Ag, grey Sn and diamond Ge.", "Our list of phases has no other structure of this formula, so none was compared.", "r²SCAN puts grey tin, the reference for Sn, about 0.1 eV per atom too far below white tin, the metal (against the real difference in Mehl et al., arXiv:2010.07168). So a metal's formation energy can be about 0.1 eV too high for each Sn atom, as our fit to measured intermetallics also finds, with a wide scatter. That changes its energy above the hull only where elemental Sn is a competing phase."], "structure": {"cell": {"a": 4.681, "c": 11.756}, "sites": [["Sr", "2g", 0, 0.5, 0.247], ["Ag", "1a", 0, 0, 0], ["Ag", "2g", 0, 0.5, 0.6394], ["Sn", "1c", 0.5, 0.5, 0.5], ["Sn", "1d", 0, 0, 0.5], ["Sn", "2g", 0, 0.5, 0.8684], ["Ge", "1b", 0.5, 0.5, 0]], "relaxed_in": "r²SCAN", "before_relaxation": {"source": "a calculated one from the Alexandria database", "space_group": "P-4m2", "cell": {"a": 4.703, "c": 11.948}, "sites": [["Sr", "2g", 0, 0.5, 0.2472], ["Ag", "1a", 0, 0, 0], ["Ag", "2g", 0, 0.5, 0.6407], ["Sn", "1c", 0.5, 0.5, 0.5], ["Sn", "1d", 0, 0, 0.5], ["Sn", "2g", 0, 0.5, 0.8682], ["Ge", "1b", 0.5, 0.5, 0]]}}, "values": {"formation_energy_eV_per_atom": -0.327, "energy_above_hull_meV_per_atom": 49, "cohesive_energy_eV_per_atom": 3.24, "band_gap_eV": 0.0, "states_at_fermi_level_per_eV_per_atom": 0.36, "unenhanced_sommerfeld_coefficient_mJ_per_K2_per_mol_of_atoms": 0.85, "density_g_per_cm3": 6.74, "volume_Å3_per_atom": 25.77, "magnetic_order": "none", "formation_energy_with_spin_orbit_eV_per_atom": -0.327, "band_gap_with_spin_orbit_eV": 0.0, "states_at_fermi_level_with_spin_orbit_per_eV_per_atom": 0.36, "dimensions_of_bonding": 3, "is_polar": false, "nearest_neighbours_Å": {"Ag–Sn": 2.69, "Sn–Ge": 2.81, "Sr–Ag": 3.57}, "neighbours": {"Sr": "6 Ag (4 at 3.57 and 2 at 3.73 Å), 8 Sn (4 at 3.58 and 4 at 3.79 Å) and 2 Ge at 3.73 Å [1 more Sn at 4.45 Å]", "Ag1": "4 Sn at 2.81 Å, 4 Ge at 3.31 Å and 4 Sr at 3.73 Å", "Ag2": "5 Sn (1 at 2.69 and 4 at 2.86 Å) and 4 Sr at 3.57 Å", "Sn1 and Sn2": "4 Ag at 2.86 Å, 4 Sn at 3.31 Å and 4 Sr at 3.79 Å [distorted cuboctahedron]", "Sn3": "3 Ag (1 at 2.69 and 2 at 2.81 Å), 2 Ge at 2.81 Å and 4 Sr at 3.58 Å", "Ge": "4 Sn at 2.81 Å, 4 Ag at 3.31 Å and 4 Sr at 3.73 Å"}, "lowest_mixture_of_other_formulas": [{"formula": "SrAg2Sn2", "space_group": "I4/mmm", "share_of_atoms": 0.75, "formation_energy_eV_per_atom": -0.381, "structure_is_from": "the Materials Project"}, {"formula": "SrSn2", "space_group": "P6_3mc", "share_of_atoms": 0.15, "formation_energy_eV_per_atom": -0.604, "structure_is_by_analogy": true}, {"formula": "Ge", "share_of_atoms": 0.1}], "energy_above_that_mixture_meV_per_atom": 49}, "notes_on_the_results": {"notes": ["No lower state came from starting with parallel spins."]}, "run_times": {"relaxation_and_ground_state": ["The learned potential PET-MAD, first guess at the structure, which DFT may not use (10 atoms): 13 s on 4 vCPUs (AMD EPYC).", "r²SCAN single point, 5 runs (10 atoms): from 13 s (128 k-points, spin-polarised, light settings) to 35 s (384 k-points) on 4 vCPUs (AMD EPYC), summing to 1.7 min.", "r²SCAN relaxation, 2 runs (10 atoms): 16 s (144 k-points, 6 steps) and 16 s (384 k-points, 5 steps) on 16 vCPUs (AMD EPYC).", "r²SCAN single point with band energies (10 atoms, 196 k-points, bands at 101 k-points): 12 s on 16 vCPUs (AMD EPYC).", "r²SCAN single point with density of states (10 atoms, 72 k-points, 576-point k-mesh for the density of states): 22 s on 4 vCPUs (AMD EPYC).", "r²SCAN+SOC single point with density of states (10 atoms, 72 k-points, 576-point k-mesh for the density of states): 33 s on 16 vCPUs (AMD EPYC).", "Together these used 30 vCPU-minutes."]}}